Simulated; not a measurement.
{"formula": "LiTl(IO3)4", "space_group": "P-1", "property": "relaxed structure and formation energy", "method": {"name": "r²SCAN+rVV10", "program": "our DFT code", "known_error": "On layered crystals in our tests, it missed measured formation enthalpies by 0.08 eV per atom and volumes by 1.9% on average. Its competing phases and elements may have used any of our builds. Put on one zero, their energies agreed within 0.13 meV per atom in nine of ten, but about one magnetic run in fifty ended in another state."}, "notes": ["A learned potential took the relaxation's first steps, and DFT finished it. No distortion of lower symmetry was looked for, except any that an order of spins or orbitals brings, so the crystal may be unstable against one.", "The values with spin–orbit coupling rest on a further run, with no atom moved. All the others leave it out. In our tests on six compounds, our DFT code and VASP differed by 0.01 eV per atom on average in the coupling's effect on the formation energy.", "The hull is built from a list of measured and predicted phases of these elements, in the same method. Most of those were relaxed by a learned potential and then loosely by DFT, which in a few left the potential's cell as it was.", "Without spin–orbit coupling, which lowers free atoms of Tl, Pb, Bi and Po, the cohesive energy is too high.", "A label such as I1 counts that element's sites, in the structure's order.", "The formation energy is relative to bcc Li, hcp Tl, solid I₂ and O₂ molecules.", "Our list of phases has no other structure of this formula, so none was compared.", "The gap in r²SCAN+rVV10 is typically 20 to 30% too narrow, by our tests."], "values": {"formation_energy_eV_per_atom": -0.61, "energy_above_hull_meV_per_atom": 0, "cohesive_energy_eV_per_atom": 3.05, "band_gap_eV": 2.81, "gap_is_direct": true, "least_direct_gap_eV": 2.81, "density_g_per_cm3": 5.55, "volume_Å3_per_atom": 15.13, "magnetic_order": "none", "formation_energy_with_spin_orbit_eV_per_atom": -0.59, "band_gap_with_spin_orbit_eV": 2.8, "least_direct_gap_with_spin_orbit_eV": 2.8, "dimensions_of_bonding": 2, "is_polar": false, "nearest_neighbours_Å": {"I–O": 1.8, "Li–O": 2.09, "Tl–O": 2.21}, "neighbours": {"Li": "6 O (2 at 2.09, 2 at 2.16 and 2 at 2.23 Å) [LiO₆ octahedron, angles 82 to 98°]", "Tl": "6 O (2 at 2.21, 2 at 2.23 and 2 at 2.27 Å) [TlO₆ octahedron, angles 79 to 101°]", "I1 and I2": "3 O at 1.80 to 1.86 Å [IO₃ trigonal pyramid]", "O1 and O4": "1 I at 1.83 to 1.86 Å, 1 Li at 2.09 to 2.23 Å and 1 Tl at 2.21 to 2.27 Å", "O2 and O3": "1 I at 1.80 to 1.83 Å", "O5": "1 I at 1.80 Å and 1 Li at 2.16 Å", "O6": "1 I at 1.85 Å and 1 Tl at 2.23 Å (I–O–Tl 130°)"}, "shortest_distances_of_other_pairs_Å": {"Li–Tl": 3.28}, "lowest_mixture_of_other_formulas": [{"formula": "Tl(IO3)3", "space_group": "R-3", "share_of_atoms": 0.722, "formation_energy_eV_per_atom": -0.44, "structure_is_from": "the Materials Project"}, {"formula": "LiIO3", "space_group": "P6_3", "share_of_atoms": 0.278, "formation_energy_eV_per_atom": -1.052, "structure_is_from": "the Materials Project"}], "energy_above_that_mixture_meV_per_atom": 0}, "structure": {"cell": {"a": 4.83, "b": 6.564, "c": 8.619, "alpha": 85.42, "beta": 89.44, "gamma": 89.74}, "sites": [["Li", "1a", 0, 0, 0], ["Tl", "1c", 0, 0.5, 0], ["I", "2i", 0.0127, 0.8033, 0.6565], ["I", "2i", 0.4915, 0.7229, 0.2663], ["O", "2i", 0.1453, 0.7765, 0.8596], ["O", "2i", 0.2142, 0.0332, 0.6001], ["O", "2i", 0.2392, 0.6209, 0.5734], ["O", "2i", 0.2613, 0.2563, 0.8959], ["O", "2i", 0.2706, 0.9299, 0.1954], ["O", "2i", 0.2873, 0.5087, 0.2]], "relaxed_in": "r²SCAN+rVV10", "before_relaxation": {"source": "a guess, made by putting other elements into another crystal's structure, and relaxing or resizing it with learned potentials", "space_group": "P-1", "cell": {"a": 4.937, "b": 6.545, "c": 8.668, "alpha": 84.96, "beta": 89.32, "gamma": 89.75}, "sites": [["Li", "1a", 0, 0, 0], ["Tl", "1c", 0, 0.5, 0], ["I", "2i", 0.0132, 0.8063, 0.6567], ["I", "2i", 0.4922, 0.721, 0.2626], ["O", "2i", 0.1426, 0.7793, 0.8606], ["O", "2i", 0.2073, 0.042, 0.6], ["O", "2i", 0.2366, 0.6214, 0.5747], ["O", "2i", 0.2554, 0.2558, 0.896], ["O", "2i", 0.2766, 0.9324, 0.1917], ["O", "2i", 0.2937, 0.5052, 0.1949]]}}, "notes_on_the_results": {"notes": ["Through its 6 O, Li shares edges with 2 Tl, and corners with 6 I. Through its 6 O, Tl shares edges with 2 Li, and corners with 6 I. Through its 3 O, I1 shares corners with 1 Li and 1 Tl. Through its 3 O, I2 shares corners with 2 Li and 2 Tl.", "The strongest bonds, judged by their lengths, form layers, and the shortest contact between those is I–O at 2.63 Å.", "The relaxed crystal is itself among the listed phases, one built by analogy with a form of LiInI₄O₁₂.", "No moments survive from a start with parallel spins.", "The band gap is direct, at the zone-boundary point k = (0.5, 0.5, 0). The conduction bands are as low at a point near k = (0.46, 0.43, −0.12), to within 0.01 eV. Here k is in the reciprocal axes of the conventional cell."]}, "run_times": {"relaxation_and_ground_state": ["The learned potential PET-MAD, first guess at the structure, which DFT may not use (18 atoms): 14 s on 4 vCPUs (Intel Xeon).", "Our DFT code, r²SCAN+rVV10 single point (18 atoms, 36 k-points, spin-polarised): 11 s on 16 vCPUs (Intel Xeon).", "Our DFT code, r²SCAN+rVV10 single point (18 atoms, 24 k-points): 16 s on 4 vCPUs (Intel Xeon).", "Our DFT code, r²SCAN+rVV10 relaxation, 2 runs (18 atoms): 10 s (144 k-points, 2 steps) and 11 s (36 k-points, 12 steps) on 16 vCPUs (AMD EPYC).", "Our DFT code, r²SCAN+rVV10 single point with band energies, 3 runs (18 atoms, 36 k-points): from 6 s (bands at 25 k-points) to 18 s (bands at 147 k-points) on 16 vCPUs, summing to 40 s.", "Our DFT code, r²SCAN+rVV10+SOC single point with band energies (18 atoms, 24 k-points, bands at 15 k-points): 22 s on 16 vCPUs (Intel Xeon).", "Together these used 27 vCPU-minutes."]}}